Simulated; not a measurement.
{"formula": "La2Pd4Zn3", "space_group": "Cmce", "property": "orbital make-up of the electronic states", "method": {"name": "r²SCAN, with Löwdin's projections of the states", "program": "our DFT code", "known_error": "In our tests on 61 crystals, our DFT code and VASP agreed within 0.05 eV on a centre and 1 point on a share nine times in ten, but another choice of orbitals often changes a share by 10 to 60% of itself, and typically moves a centre by 0.1 eV, or by 0.3 for an early metal's d and 0.7 for a metal's p."}, "notes": ["Our DFT code projects the states on free atoms' orbitals, made orthogonal by Löwdin's method, and our own script averages over energy, so counts and shares are approximate.", "A shell's centre is the mean energy of the middle 80% of its filled states, over all its element's atoms, and its marks are the means around their 10% and 90% points. Its count includes its share of the bonds, so a formally empty shell has one too.", "In our tests against measurement (in arXiv:1505.05245 and arXiv:2007.11150), r²SCAN put the d states of Zn and Cd 1.6 to 3.2 eV too high.", "Energies are from the Fermi level, and states are counted down to −12 eV, or −17 for La 5d and Zn 3d. A shell may have gaps between its marks, so its centre is a mean and needn't be a level. Weight in a distant band can pull a mark far out, and the centre too.", "Densities of states are of both spins, and are converged to about 5%, except beside narrow peaks and in dips. Those at the Fermi level are averaged over about 0.1 eV, so beside a steep edge they take in its tail.", "The d shell of La is wide enough to take in part of the neighbours' states, so its weight in the filled states and at the Fermi level can be too high.", "The f shell of La is empty in the free atom, so its count is mixed in from other states, and its weight in the filled states and at the Fermi level depends much on the projection."], "caution": "Some of these results are doubtful; see the notes after them.", "values": {"filled_shells": {"La 5d": {"electrons_per_atom": 2.3, "centre_eV": -2.68, "lower_mark_eV": -5.6, "upper_mark_eV": -0.4}, "La 4f": {"electrons_per_atom": 0.2, "centre_eV": -2.37, "lower_mark_eV": -4.6, "upper_mark_eV": -0.3}, "Pd 4d": {"electrons_per_atom": 9.4, "centre_eV": -3.34, "lower_mark_eV": -4.7, "upper_mark_eV": -2.3}, "Zn 3d": {"electrons_per_atom": 10.0, "centre_eV": -7.38, "lower_mark_eV": -7.6, "upper_mark_eV": -7.0}}, "states_at_the_fermi_level_per_eV_per_atom": 0.38, "mean_states_per_eV_per_atom_in_ranges_from_the_fermi_level": {"−1.5 to 0 eV": 0.34, "−0.3 to 0 eV": 0.38, "0 to 0.3 eV": 0.45, "0 to 1.5 eV": 0.57}, "shares_at_the_fermi_level_percent": {"La 5d": 39, "Pd 4d": 15, "La 4f": 5, "Zn 3d": 1, "the rest": 41}, "states_at_the_fermi_level_per_eV_per_atom_of_its_element": {"La 5d": 0.66, "La 4f": 0.08, "Pd 4d": 0.13, "Zn 3d": 0.008}}, "structure": {"cell": {"a": 5.629, "b": 15.951, "c": 7.577}, "sites": [["La", "8f", 0, 0.1145, 0.4242], ["Pd", "8e", 0.25, 0.4356, 0.25], ["Pd", "8f", 0, 0.177, 0.0199], ["Zn", "4a", 0, 0, 0], ["Zn", "8e", 0.25, 0.2719, 0.25]], "relaxed_in": "r²SCAN", "starting_structure": "a calculated one from the Alexandria database"}, "ground_state": {"method": "r²SCAN", "program": "our DFT code", "energy_above_hull_meV_per_atom": 6, "magnetic_order": "none"}, "notes_on_the_results": {"notes": ["Within 1.5 eV of the Fermi level the density of states, per eV and atom and averaged over about 0.1 eV, is highest (0.72) at +1.25 eV. Within 1.5 eV of the Fermi level it is lowest (0.22) at −1.40 eV.", "The rest of the states lies in shells that aren't named, such as most elements' outer s, or in no orbital, as between the atoms. At the Fermi level it is so large that the named shells are a poor description. Most metals' empty p shells aren't projected on, so their neighbours' counts and shares take in part of that weight."]}, "run_times": {"this_property": ["Our DFT code, r²SCAN single point with density of states (18 atoms, 245 k-points, 1,521-point k-mesh for the density of states): 2.2 min on 16 vCPUs (Intel Xeon)."]}}